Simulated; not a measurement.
{"formula": "Sr2ZnH6", "space_group": "P-3m1", "property": "band gap", "method": {"name": "HSE06, without phonons or spin–orbit coupling, but for the values that name the coupling", "program": "dft", "known_error": "In our tests on 150 semiconductors to which it gave 1 to 4 eV, HSE06 missed the measured gap by 0.3 eV on average, and was up to about 1 eV too narrow in ionic ones."}, "values": {"band_gap_eV": 2.05, "gap_type": "indirect", "valence_top_at": "M", "conduction_bottom_at": "Γ", "least_direct_gap_eV": 2.62, "least_direct_gap_at": "Γ", "band_gap_with_spin_orbit_eV": 2.05}, "structure": {"cell": {"a": 5.273, "c": 4.261}, "sites": [["Sr", "2d", "1/3", "2/3", 0.2571], ["Zn", "1a", 0, 0, 0], ["H", "6i", 0.1692, 0.8308, 0.7687]], "relaxed_in": "r²SCAN", "starting_structure": "a calculated one from the Alexandria database"}, "ground_state": {"method": "r²SCAN", "program": "dft", "energy_above_hull_meV_per_atom": 60, "band_gap_eV": 1.52, "magnetic_order": "none"}, "notes_on_the_results": {"notes": ["Spin–orbit coupling doesn't change the gap in r²SCAN on this structure, and so is taken not to change HSE06's."]}, "run_times": {"this_property": ["HSE06 single point with band energies (9 atoms, 150 k-points, bands at 1 k-point): 10 s on 16 vCPUs (Intel Xeon).", "r²SCAN+SOC single point with band energies (9 atoms, 150 k-points, with a search for the band edges over many further k-points): 6 s on 16 vCPUs (Intel Xeon).", "Together these used 4.3 vCPU-minutes.", "Of these, the runs added for a study of the band edges with spin–orbit coupling (methods run: r²SCAN+SOC) used 96 vCPU-seconds.", "A calculation may also rest on runs that weren't added for it."]}}